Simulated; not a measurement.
{"material": "Ag(111) on CuAlO₂(01−12) (delafossite structure)", "family": "metal films on oxides and halides", "design": {"metal": "Ag(111)", "substrate": "CuAlO2(01-12)"}, "interface": "Ag(111) on CuAlO₂(01−12) (delafossite structure)", "metal_structure": "fcc", "model": "A clean film on a clean face, at 0 K. It is strained to a common cell with at least six of its atoms to a layer, and never to a smaller one or a multiple of that, even where the two lattices match, so it usually meets the face at many different sites. The work of adhesion is the work to part them, or twice the metal's surface energy if that is less. The contact angle follows from it by the Young–Dupré equation.", "method": "r²SCAN+rVV10 with PAW at 450 eV, in the DFT code. The learned potential PET-MAD searched for the face's reconstruction and the film's placing, and DFT relaxed the lowest that it found, with the ceramic's lower half held and the film's outer layers rigid. There is no dipole correction. Each material's crystal and surface energy, and an insulator's band edges, were calculated once beforehand, and aren't among this design's timed runs.", "check_against_measurements": {"summary": "The work of adhesion was compared with published wetting, mostly read at second hand (Harding 1970, Ogino 1973, Li 1992, Gladkikh 2015, and others). Nearly all is of liquid drops, whose works were divided by 0.78, the median ratio of the liquids' measured tensions to the calculated surface energies. On 46 pairs, changes were 0.73 J/m² off, against 0.84 for predicting none, but changes of substrate alone were no better than predicting none, and Fe, Co and Ni on silica came out about 1 J/m² too low. So the least change is supported only for a change of metal. A single contact angle, fitted to all pairs, does better, at 0.60. Pairs that reacted in the laboratory were left out, though some are allowed here, such as Ti on MgO. The angle was not scored, and the height and the barrier are unchecked. Three pairs that were found later, on Y₂O₃ and BaTiO₃, were missed by 0.4 to 0.6 J/m², and leave those figures nearly as they are. Only 16 of the listed crystals were compared, so the rest are unchecked, as are films of Sb, Bi and compounds.", "properties": {"work of adhesion": {"bar": "missed, with an error in a change of 0.73 J/m² where at most 0.45 was allowed, and 73% of signs right where 80% were needed", "least_change_taken_as_resolved": "0.8 J/m²"}}, "failed": {"a work of adhesion's change between two substrates": "an error in a change of 0.68 J/m², against a bar of 0.45 and 0.60 for predicting no change"}}, "work_of_adhesion_J_per_m2": 0.87, "work_to_part_J_per_m2": 0.87, "work_to_part_before_sides_relax_J_per_m2": 0.98, "work_to_part_by_PET_MAD_J_per_m2": 0.47, "given_back_as_sides_relax_J_per_m2": {"film": 0.01, "ceramic": 0.09}, "contact_angle_degrees": 107, "metal_surface_energy_J_per_m2": 1.24, "ceramic_surface_energy_mean_of_both_faces_J_per_m2": 1.3, "first_layer_above_highest_ceramic_atom_angstrom": 2.4, "first_layer_to_nearest_ceramic_atom": {"Ag–O": {"least_angstrom": 2.51, "mean_angstrom": 3.01, "film_atoms": 12, "film_atoms_near_the_least": 6, "near_means_within_angstrom": 0.35}, "Ag–Al": {"least_angstrom": 3.1, "mean_angstrom": 3.47, "film_atoms": 12, "film_atoms_near_the_least": 6, "near_means_within_angstrom": 0.35}, "Ag–Cu": {"least_angstrom": 2.82, "mean_angstrom": 3.26, "film_atoms": 12, "film_atoms_near_the_least": 6, "near_means_within_angstrom": 0.35}}, "in_the_top_angstrom_of_a_cell_of_the_bare_face": "2 O, 1 Cu and 1 Al", "area_angstrom2": 83.3, "film_principal_strains": [0.0189, -0.0532], "angle_as_laid_between_film_shortest_in_plane_bond_and_face_shortest_repeat_degrees": 31.9, "k_mesh": [4, 2, 1], "electron_barrier_with_HSE06_edges_eV": 1.56, "ceramic_HSE06_gap_on_its_mesh_eV": 3.52, "barrier_range_over_the_middle_atoms_eV": 0.29, "barrier_definition": "The bulk's HSE06 conduction edge, lined up on the electrostatic potential at the slab's middle atoms, less the slab's r²SCAN+rVV10 Fermi level. The range is the span of those atoms' line-ups. That span is between single sites of a thin, relaxed slab, and isn't the mean's error. In 173 test designs the innermost atoms alone moved the mean by at most about 0.25 eV.", "bulk_HSE06_and_r2SCAN_edges_seconds_on_16_CPUs": 15, "crystals": ["CuAlO₂ is indexed in R-3m, with a = 2.836 Å, c = 16.919 Å, as DFT relaxed it. It started from the Materials Project's entry mp-3748, which PET-MAD relaxed first."], "structure_relaxed_by_PET_MAD": {"cell_angstrom": [[0.0, 5.872, 0.0], [-14.178, 0.0, 0.0], [0.0, 0.0, 28.698]], "elements": ["O", "O", "O", "O", "O", "Al", "Al", "Al", "Al", "Al", "Cu", "Cu", "Cu", "Cu", "Cu", "O", "O", "O", "O", "O", "O", "O", "O", "O", "O", "Al", "Al", "Al", "Al", "Al", "Cu", "Cu", "Cu", "Cu", "Cu", "O", "O", "O", "O", "O", "O", "O", "O", "O", "O", "Cu", "Cu", "Cu", "Cu", "Cu", "Al", "Al", "Al", "Al", "Al", "O", "O", "O", "O", "O", "O", "O", "O", "O", "O", "Al", "Al", "Al", "Al", "Al", "Cu", "Cu", "Cu", "Cu", "Cu", "O", "O", "O", "O", "O", "Ag", "Ag", "Ag", "Ag", "Ag", "Ag", "Ag", "Ag", "Ag", "Ag", "Ag", "Ag", "Ag", "Ag", "Ag", "Ag", "Ag", "Ag", "Ag", "Ag", "Ag", "Ag", "Ag", "Ag", "Ag", "Ag", "Ag", "Ag", "Ag", "Ag", "Ag", "Ag", "Ag", "Ag", "Ag", "Ag", "Ag", "Ag", "Ag", "Ag", "Ag", "Ag", "Ag", "Ag", "Ag", "Ag", "Ag", "Ag"], "positions_angstrom": [[-11.343, 3.139, 5.5], [-8.507, 3.139, 5.5], [-5.672, 3.139, 5.5], [-2.836, 3.139, 5.5], [-0.001, 3.139, 5.5], [-9.925, 4.103, 6.074], [-7.089, 4.103, 6.074], [-4.254, 4.103, 6.074], [-1.418, 4.103, 6.074], [-12.76, 4.103, 6.074], [-11.342, 1.36, 6.016], [-8.507, 1.36, 6.016], [-5.671, 1.36, 6.016], [-2.836, 1.36, 6.016], [-0.0, 1.36, 6.016], [-11.342, 5.404, 6.424], [-8.507, 5.404, 6.424], [-5.671, 5.404, 6.424], [-2.836, 5.404, 6.424], [-0.0, 5.404, 6.424], [-9.925, 3.844, 7.895], [-7.089, 3.844, 7.895], [-4.254, 3.844, 7.895], [-1.418, 3.844, 7.895], [-12.76, 3.844, 7.895], [-11.342, 5.018, 8.34], [-8.507, 5.018, 8.34], [-5.671, 5.018, 8.34], [-2.836, 5.018, 8.34], [-0.0, 5.018, 8.34], [-9.924, 2.053, 8.383], [-7.089, 2.053, 8.383], [-4.253, 2.053, 8.383], [-1.418, 2.053, 8.383], [-12.76, 2.053, 8.383], [-9.924, 0.271, 8.871], [-7.089, 0.271, 8.871], [-4.253, 0.271, 8.871], [-1.418, 0.271, 8.871], [-12.76, 0.271, 8.871], [-11.342, 4.552, 10.233], [-8.506, 4.553, 10.235], [-5.671, 4.553, 10.235], [-2.836, 4.552, 10.234], [-0.0, 4.552, 10.233], [-11.341, 2.768, 10.705], [-8.506, 2.769, 10.706], [-5.669, 2.77, 10.705], [-2.833, 2.768, 10.705], [0.002, 2.768, 10.705], [-9.924, 5.682, 10.731], [-7.089, 5.683, 10.732], [-4.253, 5.683, 10.732], [-1.418, 5.682, 10.731], [-12.76, 5.683, 10.728], [-11.341, 0.983, 11.205], [-8.507, 0.985, 11.211], [-5.67, 0.985, 11.206], [-2.834, 0.984, 11.211], [-0.001, 0.983, 11.205], [-9.923, 5.307, 12.667], [-7.087, 5.313, 12.667], [-4.253, 5.312, 12.668], [-1.417, 5.307, 12.669], [-12.759, 5.311, 12.665], [-11.345, 0.686, 13.034], [-8.506, 0.688, 13.044], [-5.67, 0.691, 13.035], [-2.835, 0.688, 13.043], [0.003, 0.687, 13.034], [-9.918, 3.529, 13.264], [-7.07, 3.547, 13.304], [-4.269, 3.546, 13.304], [-1.418, 3.527, 13.257], [-12.758, 3.538, 13.266], [-9.932, 1.698, 13.604], [-7.087, 1.708, 13.602], [-4.254, 1.707, 13.602], [-1.412, 1.698, 13.604], [-12.761, 1.705, 13.595], [-5.708, 4.307, 15.89], [-5.716, 7.222, 16.084], [-8.066, 5.71, 16.065], [-10.45, 4.317, 15.942], [-8.074, 8.737, 16.003], [-10.41, 7.222, 16.076], [-12.798, 5.747, 16.056], [-15.148, 4.316, 15.943], [-12.799, 8.711, 16.021], [-15.186, 7.225, 16.074], [-3.355, 5.716, 16.059], [-3.354, 8.735, 16.004], [-4.047, 4.286, 18.446], [-4.036, 7.238, 18.432], [-6.396, 5.753, 18.442], [-8.775, 4.284, 18.444], [-6.404, 8.71, 18.42], [-8.756, 7.236, 18.434], [-11.126, 5.763, 18.436], [-13.497, 4.288, 18.435], [-11.132, 8.702, 18.417], [-13.495, 7.237, 18.43], [-15.853, 5.759, 18.438], [-15.858, 8.708, 18.419], [-2.361, 4.294, 20.845], [-2.361, 7.23, 20.845], [-4.724, 5.762, 20.845], [-7.087, 4.294, 20.845], [-4.724, 8.698, 20.845], [-7.087, 7.23, 20.845], [-9.45, 5.762, 20.845], [-11.813, 4.294, 20.845], [-9.45, 8.698, 20.845], [-11.813, 7.23, 20.845], [-14.176, 5.762, 20.845], [-14.176, 8.698, 20.845], [-5.512, 4.294, 23.198], [-5.512, 7.23, 23.198], [-7.874, 5.762, 23.198], [-10.238, 4.294, 23.198], [-7.874, 8.698, 23.198], [-10.238, 7.23, 23.198], [-12.6, 5.762, 23.198], [-14.963, 4.294, 23.198], [-12.6, 8.698, 23.198], [-14.963, 7.23, 23.198], [-3.149, 5.762, 23.198], [-3.149, 8.698, 23.198]]}, "structure_relaxed_by_DFT": {"cell_angstrom": [[0.0, 5.872, 0.0], [-14.178, 0.0, 0.0], [0.0, 0.0, 28.698]], "elements": ["O", "O", "O", "O", "O", "Al", "Al", "Al", "Al", "Al", "Cu", "Cu", "Cu", "Cu", "Cu", "O", "O", "O", "O", "O", "O", "O", "O", "O", "O", "Al", "Al", "Al", "Al", "Al", "Cu", "Cu", "Cu", "Cu", "Cu", "O", "O", "O", "O", "O", "O", "O", "O", "O", "O", "Cu", "Cu", "Cu", "Cu", "Cu", "Al", "Al", "Al", "Al", "Al", "O", "O", "O", "O", "O", "O", "O", "O", "O", "O", "Al", "Al", "Al", "Al", "Al", "Cu", "Cu", "Cu", "Cu", "Cu", "O", "O", "O", "O", "O", "Ag", "Ag", "Ag", "Ag", "Ag", "Ag", "Ag", "Ag", "Ag", "Ag", "Ag", "Ag", "Ag", "Ag", "Ag", "Ag", "Ag", "Ag", "Ag", "Ag", "Ag", "Ag", "Ag", "Ag", "Ag", "Ag", "Ag", "Ag", "Ag", "Ag", "Ag", "Ag", "Ag", "Ag", "Ag", "Ag", "Ag", "Ag", "Ag", "Ag", "Ag", "Ag", "Ag", "Ag", "Ag", "Ag", "Ag", "Ag"], "positions_angstrom": [[-11.343, 3.139, 5.5], [-8.507, 3.139, 5.5], [-5.672, 3.139, 5.5], [-2.836, 3.139, 5.5], [-0.001, 3.139, 5.5], [-9.925, 4.103, 6.074], [-7.089, 4.103, 6.074], [-4.254, 4.103, 6.074], [-1.418, 4.103, 6.074], [-12.76, 4.103, 6.074], [-11.342, 1.36, 6.016], [-8.507, 1.36, 6.016], [-5.671, 1.36, 6.016], [-2.836, 1.36, 6.016], [-0.0, 1.36, 6.016], [-11.342, 5.404, 6.424], [-8.507, 5.404, 6.424], [-5.671, 5.404, 6.424], [-2.836, 5.404, 6.424], [-0.0, 5.404, 6.424], [-9.925, 3.844, 7.895], [-7.089, 3.844, 7.895], [-4.254, 3.844, 7.895], [-1.418, 3.844, 7.895], [-12.76, 3.844, 7.895], [-11.342, 5.018, 8.34], [-8.507, 5.018, 8.34], [-5.671, 5.018, 8.34], [-2.836, 5.018, 8.34], [-0.0, 5.018, 8.34], [-9.924, 2.053, 8.383], [-7.089, 2.053, 8.383], [-4.253, 2.053, 8.383], [-1.418, 2.053, 8.383], [-12.76, 2.053, 8.383], [-9.924, 0.271, 8.871], [-7.089, 0.271, 8.871], [-4.253, 0.271, 8.871], [-1.418, 0.271, 8.871], [-12.76, 0.271, 8.871], [-11.342, 4.544, 10.216], [-8.506, 4.544, 10.218], [-5.671, 4.544, 10.218], [-2.836, 4.544, 10.218], [-0.0, 4.544, 10.216], [-11.343, 2.762, 10.698], [-8.508, 2.761, 10.699], [-5.671, 2.762, 10.694], [-2.834, 2.761, 10.698], [0.0, 2.762, 10.698], [-9.923, 5.674, 10.735], [-7.089, 5.674, 10.737], [-4.254, 5.674, 10.736], [-1.419, 5.674, 10.734], [-12.76, 5.675, 10.73], [-11.342, 0.976, 11.188], [-8.509, 0.978, 11.196], [-5.672, 0.979, 11.19], [-2.834, 0.978, 11.195], [-0.001, 0.976, 11.188], [-9.926, 5.288, 12.633], [-7.088, 5.292, 12.633], [-4.254, 5.293, 12.633], [-1.417, 5.288, 12.634], [-12.76, 5.289, 12.628], [-11.346, 0.666, 13.018], [-8.506, 0.669, 13.032], [-5.671, 0.672, 13.024], [-2.838, 0.67, 13.03], [0.001, 0.666, 13.019], [-9.924, 3.508, 13.23], [-7.078, 3.522, 13.27], [-4.267, 3.522, 13.27], [-1.418, 3.506, 13.222], [-12.758, 3.504, 13.203], [-9.933, 1.68, 13.568], [-7.089, 1.686, 13.567], [-4.254, 1.687, 13.567], [-1.412, 1.681, 13.566], [-12.761, 1.682, 13.556], [-5.735, 4.303, 15.818], [-5.744, 7.214, 16.053], [-8.091, 5.724, 16.016], [-10.467, 4.31, 15.893], [-8.097, 8.739, 15.964], [-10.441, 7.219, 16.027], [-12.826, 5.741, 15.987], [-15.188, 4.31, 15.897], [-12.828, 8.717, 15.969], [-15.21, 7.22, 16.025], [-3.385, 5.729, 16.01], [-3.385, 8.732, 15.968], [-4.057, 4.286, 18.374], [-4.042, 7.237, 18.372], [-6.406, 5.746, 18.377], [-8.786, 4.286, 18.38], [-6.41, 8.714, 18.349], [-8.762, 7.237, 18.367], [-11.135, 5.759, 18.365], [-13.505, 4.288, 18.364], [-11.139, 8.702, 18.349], [-13.5, 7.235, 18.357], [-15.861, 5.755, 18.373], [-15.864, 8.707, 18.35], [-2.343, 4.294, 20.756], [-2.343, 7.23, 20.756], [-4.706, 5.762, 20.756], [-7.069, 4.294, 20.756], [-4.706, 8.698, 20.756], [-7.069, 7.23, 20.756], [-9.432, 5.762, 20.756], [-11.795, 4.294, 20.756], [-9.432, 8.698, 20.756], [-11.795, 7.23, 20.756], [-14.158, 5.762, 20.756], [-14.158, 8.698, 20.756], [-5.494, 4.294, 23.109], [-5.494, 7.23, 23.109], [-7.857, 5.762, 23.109], [-10.22, 4.294, 23.109], [-7.857, 8.698, 23.109], [-10.22, 7.23, 23.109], [-12.583, 5.762, 23.109], [-14.946, 4.294, 23.109], [-12.583, 8.698, 23.109], [-14.946, 7.23, 23.109], [-3.131, 5.762, 23.109], [-3.131, 8.698, 23.109]]}, "run_times": ["search of a film's placings with PET-MAD (128 atoms): 46 s on 16 vCPUs (Intel Xeon).", "r²SCAN+rVV10 relaxation of a slab, 5 runs (48 to 128 atoms): 69 to 294 s each on 16 vCPUs (AMD EPYC, Intel Xeon).", "r²SCAN+rVV10 levels of a slab (128 atoms): 182 s on 16 vCPUs (Intel Xeon)."]}